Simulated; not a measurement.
{"formula": "SrZnSbI", "space_group": "R-3m", "property": "Mössbauer parameters", "of": {"nucleus": "121Sb"}, "method": {"name": "r²SCAN+rVV10", "program": "dft", "known_error": "In our tests its isomer shifts missed 16 measured ones by 0.5 mm/s on average, and its quadrupole couplings missed 83 measured ones of various elements, three of them Sb's, by 10% in the median."}, "notes": ["The parameters are for atoms at rest. Velocities are for the γ ray of 37.13 keV. The coupling is eQVzz, for the ground level's tabulated quadrupole moment Q of −543 mb (Stone, IAEA, INDC(NDS)-0833, 2021).", "The isomer shift is against InSb, from the density at the nucleus by a straight line that is fitted to the measured shifts of 16 sites. In our tests that line put InSb itself at +0.47 mm/s, and not at zero. How well it ranks similar crystals hasn't been tested.", "Spin–orbit coupling is left out, which can move the gradients at and beside Sb and I. In our tests it moved some heavy elements' by next to nothing, and Bi's in Bi₂Se₃ by over half.", "The remaining notes are on the crystal's structure and ground state.", "With spin–orbit coupling a gap in r²SCAN+rVV10 is usually too narrow, so it needn't be nearer the real one than the gap without."], "caution": "The crystal's structure or ground state is in some doubt; see the notes after the results.", "structure": {"cell": {"a": 4.534, "c": 44.695}, "sites": [["Sr", "6c", 0, 0, 0.0857], ["Zn", "6c", 0, 0, 0.3104], ["Sb", "6c", 0, 0, 0.3725], ["I", "6c", 0, 0, 0.2049]], "relaxed_in": "r²SCAN+rVV10", "starting_structure": "a calculated one from the Alexandria database"}, "values": {"sites": {"Sb": {"isomer_shift_mm_per_s": 1.36, "quadrupole_coupling_mm_per_s": 3.38, "Vzz_1e21_V_per_m2": -7.7, "asymmetry": 0, "Vzz_axis": "along c (towards a neighbouring Zn)"}}}, "ground_state": {"method": "r²SCAN+rVV10", "program": "dft", "energy_above_hull_meV_per_atom": 17, "magnetic_order": "none"}, "notes_on_the_results": {"notes": ["By Löwdin's projections, Sb's valence shell holds 1.65 s and 4.43 p electrons, of which the p orbital along the axis of Vzz holds 1.53 electrons, and the two across it 1.45 each on average. These counts move charge from anions to cations, so they compare only between sites with like neighbours, and to about 0.03 electron. In our tests an imbalance of under 0.2 electron followed the gradient poorly. In a few test crystals an s electron was worth about −19 mm/s of shift, and a p electron +1.", "The remaining notes are on the crystal's structure and ground state.", "In r²SCAN+rVV10, a gap as narrow as this crystal's is often half the real one, or less."]}, "run_times": {"this_property": ["r²SCAN+rVV10 single point with electric field gradients (8 atoms, 128 k-points): 22 s on 4 vCPUs (Intel Xeon).", "r²SCAN+rVV10 single point (8 atoms, 128 k-points): 22 s on 4 vCPUs (Intel Xeon).", "Together these used 2.9 vCPU-minutes."]}}